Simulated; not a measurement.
{"material": "amorphous SiO₂/largely crystalline HfO₂ with an oxide layer of 50% Ta and 50% W, at 3.6×10¹⁴ cations/cm²", "family": "thinner and thicker dipole layers between amorphous silica and largely crystalline hafnia", "design": {"dopant": "W", "codopant": "Ta", "share": 50, "cations": 4}, "added_cations_1e14_per_cm2": {"Ta": 1.81, "W": 1.81}, "method": "Learned potentials made this structure. NEP89 quenched the two films, and PET-MAD relaxed them, and then, with every mass set to 25 u, melted the middle of the stack at 5000 K, held it at 3200 K for 4.5 ps, cooled it to 1400 K in 9 ps and then to 100 K, and relaxed it. r²SCAN at 500 eV (PAW, Γ point, dipole correction) then relaxed it for up to 12 steps, towards 0.12 eV/Å. Atoms tagged 0 stayed where the potentials put them, and those tagged 2 moved as one body. The undoped stacks' and crystalline oxides' values were calculated beforehand in the DFT code, with the same PAW files. A threshold shift is the vacuum step of a blank, which is the same stack with a layer of HfO₂, less this stack's. The blank's layer has as many cations as this one. What HSE06 adds to the blank is taken from a blank with eight. No cell was tested for whether bonds still join the silica to the hafnia.", "check_against_measurements": "At this dose the method failed its check. With La, Al and Y, mean shifts from the blank were 0.165 V off, where predicting no shift gives 0.166, though the three came out in the measured order. From the stack with no layer, which wasn't the check's zero, they were 0.05 V off. The measured values were interpolated or scaled from other doses, and the other elements and quantities are unchecked at this one. Measured with Ta alone, in other stacks: about +0.1 V from a cap of unknown dose (Sato et al., VLSI Symposium 2008). No measured shift was compared for W.", "limits": "There is no silicon channel, gate metal or fixed charge, and the layer was put at the interface by hand. The potentials have no explicit long-range electrostatics. PET-MAD's energies favour large dipoles more than r²SCAN's do, so it probably exaggerates differences between layers. The slab's free faces can set its gap. The melt's height is fixed by an assumed volume for each oxide, which the added thickness mostly repeats.", "note": "This is one small glass. Its step scatters from glass to glass by 0.6 to 1.2 V, depending on the layer, so only the mean of many is a prediction. A state's shares are as the DFT code divides it among the atoms, and another division would give other shares.", "zero_of_the_shifts": "The blank only adds HfO₂ to HfO₂, which should shift nothing, yet its vacuum step lies 0.21 ± 0.05 V from that of the stack with no layer, for an unknown cause. So the zero of these shifts is unsure by about that much, and those from the blank were mostly more negative than the measured ones. This layer's mean shift is negative from the blank and positive from the stack with no layer, so the calculation doesn't show which way it moves a threshold.", "threshold_shift_of_all_cells_V": {"mean": -0.165, "standard_error": 0.078, "cells": 126, "mean_from_the_stack_with_no_layer": 0.047}, "r2SCAN": {"vacuum_step_hafnia_less_silica_eV": -2.357, "slab_gap_eV": 2.487, "highest_filled_state_shares": {"O": 0.96, "Si": 0.04, "Hf": 0.0, "Ta": 0.0, "W": 0.0}, "lowest_empty_state_shares": {"O": 0.39, "Si": 0.0, "Hf": 0.07, "Ta": 0.0, "W": 0.54}, "threshold_shift_V": 0.655, "largest_force_left_eV_per_angstrom": 0.113, "dopants": {"Ta": {"effective_coordination_number": 4.22, "oxygen_bond_angstrom": 1.866, "share_of_its_oxygens_on_Si": 0.11, "share_of_its_oxygens_on_Hf": 0.89}, "W": {"effective_coordination_number": 4.33, "oxygen_bond_angstrom": 1.82, "share_of_its_oxygens_on_Si": 0.0, "share_of_its_oxygens_on_Hf": 1.0}}, "Si_O_Si_bridges": 47, "oxygens_on_one_Si": 3, "O_O_bonds": 0}, "structure_from_the_learned_potentials": {"cell_angstrom": [10.5, 10.5, 28.0], "elements": "O Si Si O O Si Si O O Si O O Si O O O O O Si O O O O O O O O O Si O O Si O O O Si Si O O O Si O O O Si O O Si O O Si Si Si O Si O O O O Si O O Si Si Si O Si Si O O O O O O Hf O Hf Hf O O O O Hf Hf O Hf O O O O O O Hf Hf O O Hf Hf O O Hf O O Hf Hf O O O O Hf Hf O O Hf O O Hf O O O O O Hf O O Hf O Hf O Hf O O O O Hf O O O Hf O O O O Hf Ta O O W O O O Ta W O O O O O O", "tags": "011101000001011010001111010101010000000011110111101000111001010111011001112211222121221112221211221122122221111211211122121212111222221211221121111111111111111", "positions_angstrom": [[0.079, 10.281, 7.439], [7.513, 3.124, 11.64], [6.924, 5.654, 10.381], [1.19, 3.53, 9.555], [1.404, 2.57, 7.235], [6.586, 3.214, 8.857], [5.028, 10.358, 6.803], [2.867, 2.865, 5.125], [10.083, 4.404, 7.459], [9.795, 4.608, 5.847], [2.537, 8.238, 8.207], [7.675, 2.744, 9.941], [1.362, 2.436, 5.614], [9.223, 8.224, 11.344], [4.726, 0.345, 10.828], [9.0, 10.304, 5.28], [7.704, 6.903, 9.746], [5.268, 10.115, 8.382], [1.043, 3.939, 8.035], [8.203, 4.44, 5.496], [8.693, 9.149, 8.9], [5.658, 6.219, 11.248], [0.864, 2.06, 11.611], [0.658, 9.051, 9.828], [4.459, 1.349, 6.5], [10.114, 10.43, 12.019], [0.972, 0.906, 5.223], [4.441, 8.26, 10.098], [0.024, 10.211, 5.801], [1.799, 4.505, 11.78], [4.045, 9.175, 6.27], [4.826, 1.968, 10.723], [6.815, 3.069, 7.279], [0.403, 8.743, 5.28], [2.076, 5.134, 7.64], [9.358, 0.05, 8.491], [3.682, 5.298, 7.862], [0.218, 3.483, 5.087], [10.279, 6.094, 5.397], [7.656, 1.917, 5.16], [4.274, 6.731, 10.597], [1.491, 8.683, 12.196], [7.791, 4.757, 11.398], [3.349, 2.561, 11.008], [0.621, 7.326, 6.02], [3.854, 5.644, 9.445], [5.92, 2.608, 11.741], [5.308, 9.621, 9.937], [6.776, 9.27, 10.556], [2.228, 7.192, 5.81], [0.147, 9.047, 11.395], [4.264, 2.882, 5.971], [7.805, 0.562, 6.025], [8.265, 0.832, 7.57], [9.956, 1.345, 11.288], [5.226, 2.388, 9.216], [6.386, 4.812, 9.113], [6.435, 10.212, 6.021], [4.238, 3.925, 7.228], [1.616, 6.064, 11.402], [4.31, 6.599, 7.108], [1.146, 6.531, 9.92], [3.308, 7.849, 6.818], [1.854, 3.125, 10.966], [1.122, 7.814, 8.882], [9.782, 1.019, 9.707], [7.058, 3.302, 5.708], [8.092, 8.394, 10.183], [3.087, 6.671, 11.693], [5.545, 3.432, 5.091], [0.199, 7.421, 7.605], [8.781, 2.144, 12.043], [6.758, 6.594, 18.303], [9.997, 8.128, 16.769], [4.191, 3.711, 21.388], [0.309, 3.713, 22.862], [3.349, 9.317, 17.561], [2.569, 8.992, 13.827], [5.607, 5.466, 20.905], [3.077, 5.46, 21.1], [2.751, 0.209, 22.91], [1.836, 2.052, 18.445], [6.855, 1.96, 22.488], [5.089, 5.591, 18.747], [8.328, 5.461, 21.1], [6.856, 8.959, 22.488], [8.087, 8.858, 15.332], [7.975, 8.803, 18.13], [3.982, 5.943, 17.145], [8.0, 7.209, 22.912], [5.56, 3.714, 22.86], [5.604, 1.963, 20.902], [10.415, 1.861, 18.383], [1.606, 8.958, 22.489], [0.415, 6.41, 12.452], [2.992, 0.385, 13.955], [1.606, 5.459, 22.49], [4.192, 7.211, 21.389], [6.481, 6.283, 15.509], [2.153, 3.062, 14.946], [1.606, 1.96, 22.488], [0.31, 0.213, 22.861], [4.36, 0.056, 19.075], [9.443, 3.71, 21.388], [9.442, 7.212, 21.388], [0.309, 7.215, 22.864], [0.355, 1.964, 20.904], [2.897, 8.388, 15.833], [4.155, 5.266, 14.743], [8.753, 2.733, 15.054], [2.751, 4.677, 16.089], [3.078, 8.96, 21.1], [9.062, 0.766, 14.852], [6.052, 4.222, 14.704], [8.001, 0.209, 22.911], [9.761, 3.725, 19.255], [4.662, 7.182, 15.426], [9.792, 2.691, 16.75], [2.75, 7.207, 22.912], [3.077, 1.962, 21.099], [4.365, 3.745, 19.259], [8.328, 8.961, 21.1], [8.07, 7.174, 16.554], [2.752, 3.71, 22.913], [10.432, 0.086, 17.044], [9.441, 0.211, 21.387], [9.543, 0.294, 19.32], [3.741, 1.97, 18.462], [3.954, 3.084, 16.771], [4.191, 0.211, 21.387], [5.559, 0.215, 22.861], [0.357, 5.465, 20.906], [8.328, 1.962, 21.098], [5.559, 7.214, 22.863], [10.259, 9.041, 18.601], [0.356, 8.964, 20.904], [1.395, 5.882, 15.213], [1.421, 5.122, 17.927], [6.856, 5.459, 22.489], [5.606, 8.964, 20.905], [4.414, 7.358, 19.31], [7.42, 3.541, 13.486], [8.002, 3.709, 22.912], [6.19, 8.549, 18.841], [10.451, 5.63, 14.097], [7.162, 3.458, 16.068], [9.017, 6.411, 14.857], [9.693, 9.694, 15.559], [4.983, 2.511, 14.385], [10.1, 3.838, 14.103], [5.264, 8.574, 17.064], [3.47, 1.797, 15.106], [10.375, 5.377, 18.711], [3.453, 0.631, 16.711], [4.334, 8.103, 13.748], [1.701, 8.984, 18.482], [0.498, 9.19, 14.506], [9.906, 7.096, 19.297], [9.247, 5.562, 17.373]]}, "structure_after_r2SCAN": {"cell_angstrom": [10.5, 10.5, 28.0], "elements": "O Si Si O O Si Si O O Si O O Si O O O O O Si O O O O O O O O O Si O O Si O O O Si Si O O O Si O O O Si O O Si O O Si Si Si O Si O O O O Si O O Si Si Si O Si Si O O O O O O Hf O Hf Hf O O O O Hf Hf O Hf O O O O O O Hf Hf O O Hf Hf O O Hf O O Hf Hf O O O O Hf Hf O O Hf O O Hf O O O O O Hf O O Hf O Hf O Hf O O O O Hf O O O Hf O O O O Hf Ta O O W O O O Ta W O O O O O O", "tags": "011101000001011010001111010101010000000011110111101000111001010111011001112211222121221112221211221122122221111211211122121212111222221211221121111111111111111", "positions_angstrom": [[0.079, 10.281, 7.439], [7.349, 3.038, 11.641], [6.923, 5.61, 10.412], [1.099, 3.549, 9.559], [1.404, 2.57, 7.235], [6.506, 3.189, 8.847], [5.028, 10.358, 6.803], [2.867, 2.865, 5.125], [10.083, 4.404, 7.459], [9.795, 4.608, 5.847], [2.537, 8.238, 8.207], [7.534, 2.643, 9.961], [1.362, 2.436, 5.614], [9.203, 8.278, 11.355], [4.704, 0.306, 10.81], [9.0, 10.304, 5.28], [7.729, 6.864, 9.818], [5.268, 10.115, 8.382], [1.043, 3.939, 8.035], [8.203, 4.44, 5.496], [8.702, 9.13, 8.89], [5.646, 6.169, 11.268], [0.615, 2.273, 11.683], [0.671, 9.074, 9.828], [4.459, 1.349, 6.5], [10.214, 10.464, 12.045], [0.972, 0.906, 5.223], [4.476, 8.216, 10.065], [0.024, 10.211, 5.801], [1.929, 4.522, 11.739], [4.045, 9.175, 6.27], [4.686, 1.926, 10.672], [6.815, 3.069, 7.279], [0.403, 8.743, 5.28], [2.076, 5.134, 7.64], [9.358, 0.05, 8.491], [3.682, 5.298, 7.862], [0.218, 3.483, 5.087], [10.279, 6.094, 5.397], [7.656, 1.917, 5.16], [4.276, 6.705, 10.596], [1.402, 8.561, 12.229], [7.75, 4.654, 11.417], [3.155, 2.368, 10.944], [0.621, 7.326, 6.02], [3.853, 5.618, 9.449], [5.721, 2.627, 11.719], [5.306, 9.596, 9.92], [6.776, 9.265, 10.541], [2.228, 7.192, 5.81], [0.137, 9.061, 11.381], [4.264, 2.882, 5.971], [7.805, 0.562, 6.025], [8.265, 0.832, 7.57], [9.844, 1.351, 11.325], [5.109, 2.41, 9.189], [6.393, 4.792, 9.125], [6.435, 10.212, 6.021], [4.238, 3.925, 7.228], [1.614, 6.08, 11.433], [4.31, 6.599, 7.108], [1.122, 6.562, 9.958], [3.308, 7.849, 6.818], [1.75, 3.135, 10.963], [1.121, 7.82, 8.885], [9.729, 1.003, 9.742], [7.058, 3.302, 5.708], [8.086, 8.386, 10.175], [3.088, 6.707, 11.69], [5.545, 3.432, 5.091], [0.199, 7.421, 7.605], [8.552, 1.978, 12.085], [6.445, 6.321, 18.353], [9.699, 7.926, 16.796], [3.855, 3.456, 21.474], [-0.027, 3.459, 22.948], [3.022, 9.147, 17.645], [2.325, 8.872, 13.943], [5.27, 5.211, 20.991], [2.74, 5.206, 21.186], [2.414, -0.045, 22.997], [1.429, 1.839, 18.516], [6.518, 1.705, 22.574], [4.774, 5.322, 18.822], [7.992, 5.207, 21.186], [6.519, 8.705, 22.575], [7.76, 8.691, 15.413], [7.674, 8.516, 18.198], [3.703, 5.75, 17.232], [7.664, 6.955, 22.998], [5.224, 3.459, 22.946], [5.267, 1.709, 20.989], [10.019, 1.629, 18.41], [1.27, 8.704, 22.576], [0.382, 6.278, 12.506], [2.71, 0.263, 14.076], [1.269, 5.205, 22.577], [3.856, 6.956, 21.476], [6.207, 6.131, 15.529], [1.878, 2.945, 14.993], [1.269, 1.705, 22.574], [-0.027, -0.041, 22.948], [3.93, -0.136, 19.204], [9.106, 3.456, 21.474], [9.105, 6.958, 21.475], [-0.028, 6.961, 22.95], [0.018, 1.71, 20.991], [2.594, 8.192, 15.924], [3.844, 5.152, 14.814], [8.492, 2.58, 15.021], [2.443, 4.542, 16.154], [2.742, 8.705, 21.186], [8.797, 0.587, 14.851], [5.796, 4.109, 14.682], [7.664, -0.045, 22.997], [9.401, 3.496, 19.318], [4.388, 7.036, 15.518], [9.444, 2.482, 16.767], [2.414, 6.953, 22.999], [2.741, 1.708, 21.185], [4.007, 3.503, 19.36], [7.991, 8.707, 21.186], [7.808, 6.964, 16.574], [2.415, 3.455, 23.0], [10.052, -0.118, 17.091], [9.105, -0.043, 21.473], [9.201, 0.05, 19.395], [3.334, 1.758, 18.561], [3.586, 2.914, 16.884], [3.854, -0.043, 21.474], [5.222, -0.04, 22.947], [0.02, 5.211, 20.992], [7.991, 1.707, 21.184], [5.222, 6.959, 22.95], [9.919, 8.81, 18.644], [0.019, 8.709, 20.99], [1.055, 5.737, 15.335], [1.116, 4.894, 18.028], [6.52, 5.205, 22.576], [5.27, 8.709, 20.992], [4.124, 7.082, 19.414], [7.19, 3.448, 13.48], [7.665, 3.455, 22.999], [5.898, 8.246, 18.933], [10.213, 5.516, 14.099], [6.903, 3.335, 16.033], [8.749, 6.291, 14.831], [9.379, 9.51, 15.569], [4.703, 2.396, 14.474], [9.857, 3.721, 14.133], [4.938, 8.388, 17.199], [3.193, 1.686, 15.212], [10.043, 5.137, 18.767], [3.142, 0.459, 16.804], [4.109, 8.032, 13.886], [1.36, 8.799, 18.537], [0.204, 8.98, 14.535], [9.603, 6.848, 19.369], [8.976, 5.337, 17.387]]}, "run_times": ["melt and quench of 2 cells with the learned potential PET-MAD, 64 runs (159 atoms): 2,509 to 5,052 s each on 4 vCPUs (AMD EPYC, Intel Xeon).", "r²SCAN relaxation, 128 runs (159 atoms): 104 to 680 s each on 16 vCPUs (AMD EPYC, Intel Xeon).", "HSE06 single point, 4 runs (159 atoms): 399 to 726 s each on 16 vCPUs (AMD EPYC)."]}